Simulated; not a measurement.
{"formula": "CrAsO4", "space_group": "I4_1md", "property": "Bader charges", "method": {"name": "r²SCAN+U (U = 1 eV on Cr), with Bader's analysis of the density", "program": "our DFT code", "known_error": "In our tests on over 100 crystals, our DFT code's and VASP's mean charges of an element differed by 0.01 e in the median, and by about 0.3 e at most, in perchlorates, where our DFT code's match a calculation with all the electrons."}, "notes": ["A Bader charge is not an oxidation state: in a salt it's usually smaller, and in an alloy it also counts how the atoms share the space.", "Our own script averages the atoms' charges, and gives any maximum of the density on a bond between two like atoms of a non-metal or metalloid to those atoms.", "The remaining notes are on the crystal's structure and ground state.", "In our tests on oxides, the gap in r²SCAN with a U missed measured ones by 0.5 eV on average, and was about as often too wide as too narrow.", "r²SCAN+U can choose the wrong magnetic order, or give one to a crystal that really has none."], "caution": "The crystal's structure or ground state is in some doubt; see the notes after the results.", "structure": {"cell": {"a": 6.278, "c": 5.844}, "sites": [["Cr", "4a", 0, 0, 0], ["As", "4a", 0, 0, 0.4829], ["O", "8b", 0, 0.1903, 0.7266], ["O", "8b", 0, 0.1907, 0.2587]], "relaxed_in": "r²SCAN+U (U = 1 eV on Cr)", "starting_structure": "a calculated one from the Open Quantum Materials Database"}, "values": {"mean_charges_e": {"Cr": 1.93, "As": 2.86, "O": -1.2}, "mean_basin_volumes_Å3": {"Cr": 7.5, "As": 6.2, "O": 11.0}}, "ground_state": {"method": "r²SCAN+U", "program": "our DFT code", "energy_above_hull_meV_per_atom": 26, "magnetic_order": "antiferromagnetic"}, "notes_on_the_results": {"notes": ["The remaining notes are on the crystal's structure and ground state.", "The crystal lies 26 meV per atom above another structure of this formula, one from our own calculations in space group Pbcn.", "Another structure of this formula, one from the Materials Project in space group Imma, lies 9 meV per atom below the crystal."]}, "run_times": {"this_property": ["Our DFT code, r²SCAN+U single point with Bader charges (24 atoms, 180 k-points, spin-polarised): 46 s on 16 vCPUs (Intel Xeon)."]}}